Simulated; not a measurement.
{"formula": "LaAlSi", "space_group": "P-6m2", "property": "optical response and colour of a metal", "method": {"name": "r²SCAN", "program": "dft", "known_error": "In our tests on 21 metals, its reflectance near 633 nm missed the measured one by 4 percentage points in the median, but by 19 to 28 in copper, TiN and AuAl₂, and in an earlier test by 38 in VN."}, "notes": ["The spectrum is that of independent particles, without local fields or spin–orbit coupling. The free electrons' damping isn't calculated, but taken as 0.1 eV. The transitions between bands are smeared by 0.1 eV, and their lifetimes, which would smooth peaks and dips, are left out.", "A reflectance is a flat surface's at normal incidence, and the colour is that of its mirror reflection in daylight. They and ε are means over polarisations. The film is free-standing and has that mean ε, and the sunlight is AM1.5G. The sphere is far smaller than the wavelength, and a value for a range is a mean over photon energy. The dip is the lowest clear local minimum from 390 to 750 nm, and its place is only rough.", "r²SCAN misplaces the f levels of La, so the transitions from or to them are unreliable.", "The lowest plasmon is taken as the first energy at which ε₁ rises through zero with an ε₂ under 2, or under 5 if that zero is sharp. The strongest peak of energy loss can lie far higher. Over 8 eV ε₁ often grazes zero, so the plasmon can be many eV wide, and another zero could have counted. Its energy hasn't been tested against measurement."], "caution": "The crystal's structure or ground state is in some doubt; see the notes after the results.", "structure": {"cell": {"a": 4.243, "c": 4.45}, "sites": [["La", "1a", 0, 0, 0], ["Al", "1d", "1/3", "2/3", 0.5], ["Si", "1f", "2/3", "1/3", 0.5]], "relaxed_in": "r²SCAN", "starting_structure": "a calculated one from the Alexandria database"}, "values": {"unscreened_plasma_energy_of_free_electrons_eV": 2.38, "least_unscreened_plasma_energy_over_polarisations_eV": 2.24, "polarisation_of_plasmon_and_onset": "none, as they are those of the mean ε", "lowest_plasmon_eV": 13.89, "interband_onset_eV": null, "reflectance_percent": {"450 nm": 41, "550 nm": 42, "633 nm": 52, "650 nm": 55}, "permittivity_at_633_nm": {"ε1": -2.9, "ε2": 12}, "dip_in_reflectance": {"wavelength_nm": 520, "reflectance_percent": 39}, "interband_ε2": {"0.5 eV": 65, "0.75 eV": 50, "1 eV": 36, "1.25 eV": 30, "1.5 eV": 37, "2 eV": 11, "3 eV": 13, "5 eV": 7.0}, "plasmonic_quality_−ε1/ε2_at_633_nm": 0.25, "colour_CIELAB": {"L*": 72, "a*": 8, "b*": 4, "C*": 9}, "sunlight_absorbed_by_an_opaque_piece_percent": 45, "daylight_through_a_10_nm_film_percent": 38, "width_of_hyperbolic_range_eV": 0.0, "absorption_of_a_small_sphere_in_water_um2_per_um3": {"400 to 700 nm": 17, "700 to 1350 nm": 4.6}, "mean_interband_ε2_from_800_to_2500_nm": 42}, "measured": ["Measured on LaAlSi (I41md): plasma energy 1.49 eV (single crystal, 295 K, infrared reflectivity)."], "ground_state": {"method": "r²SCAN", "program": "dft", "energy_above_hull_meV_per_atom": 13, "magnetic_order": "none"}, "notes_on_the_results": {"notes": ["The free electrons' plasma energy is 2.38 eV (2.5 across c and 2.2 along c). The mean ε₁ first rises through zero at 0.26 eV, but with an ε₂ of 57 that is too damped to count as a plasmon. The lowest zero that is sharp, or has little loss, is the plasmon at 13.89 eV.", "Up to 8 eV, the mean ε₂ of the transitions between bands has local peaks of 68 at 0.6 eV, 17 at 3.3 eV and 10 at 5.4 eV. It is already over 1 at 0.3 eV, the lowest energy that is looked at, so no onset is given. A clear window, in which it stays under 1 just above the plasmon, is looked for only where the plasmon lies under 5 eV.", "At 633 nm, by axis, ε is 0.17 + 12i across c and −9.1 + 10i along c. Depending on the polarisation, it reflects 46% across c and 66% along c, a contrast of 20 points.", "Between 0.5 and 5 eV, a small sphere of it in water absorbs with its most prominent peak at 4.94 eV, where its cross-section for each volume is 71 μm² per μm³ and ε is −3.0 + 6.0i for the polarisation that absorbs most. The sphere's plasmon needs ε₁ near −3.5 and a small ε₂.", "From 3.31 eV to 4.11 eV, ε₁ is negative for one polarisation and positive for another, and that is the widest of several such stretches. But to count as hyperbolic it has to be larger in size than ε₂ in both, and no such range is 0.05 eV wide. Within that stretch it comes nearest at 3.60 eV, where ε is −3.3 + 15i across c and 4.5 + 12i along c.", "The remaining notes are on the crystal's structure and ground state.", "The crystal lies 13 meV per atom above another structure of this formula, one from the Materials Project in space group I4_1md."]}, "run_times": {"this_property": ["r²SCAN single point with independent-particle optics (3 atoms, 10×10×10 k-mesh, 43 bands, k·p interpolation between the k-points): 29 s on 4 vCPUs (AMD EPYC)."]}}